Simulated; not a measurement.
{"step": "AlI3* → AlI2* + I*", "covered_by": "Ti*, 25 in the cell, or 17.9 a nm²", "face": "Al₃Ti(110)", "about": "Part of a network of reactions for the thermal atomic layer deposition of Al3Ti on itself. The slab was cut from the crystal at rev-vdW-DF2's lattice (a = 3.833, c = 8.610 Å), and is 8.1 Å thick, with its lowest 57% of atoms held and Al outermost. In rev-vdW-DF2 it had the lowest surface energy of 23 endings of 9 low-index faces that aren't polar, each in its smallest cell, at chemical potentials midway between those of the film's equilibria with its two neighbouring solids. In rev-vdW-DF2's tests of this slab with Cl, CO and an adatom, a finer k-mesh than the energies' moved an energy of adsorption by up to 0.03 eV (1.9%), a wider cell (where the site was the same) by 0.007 eV (0.5%), and more held layers by 0.07 eV (4.5%), where the percentages are of those energies' mean size.", "method": "Plane-wave PAW DFT in our DFT code. rev-vdW-DF2 made the structures and vibrations, from starts that learned potentials proposed, and r²SCAN+rVV10, optB88-vdW and RPBE are single points on those structures. optB88-vdW is close kin to rev-vdW-DF2, so their agreement shows little. RPBE has no dispersion, so it binds large fragments too weakly, to the slab and to each other. A star marks what is adsorbed. Energies are electronic, with no zero-point energy unless they say so. PET-MAD ran with D3 dispersion. The slab is Al66Ti18, with its lowest 48 atoms held, in a cell of 1.40 nm² by 27.5 Å, with a dipole correction. Its k-mesh is 2×2 shifted for structures and 3×3 shifted for energies, which are extrapolated from a Gaussian smearing of 0.2 eV. Each energy had a search for lower electronic states. rev-vdW-DF2's also tested for a magnet, and the other methods have spin only where it found one. But r²SCAN+rVV10, which favours magnets, was tried with spin on this layer in any case. In a bond or a structure the slab's atoms are marked (s) and the layer's (l), and z is from the slab's highest atom under the layer alone. Atoms count as bonded within 1.22 times the sum of their covalent radii plus 0.1 Å, and hollows of different stacking aren't told apart. Wavenumbers are with the slab held still, so by the reduced mass the stretch of a bond to one of its atoms is too low, by up to about half where that atom is much the lighter. The layer is held still too, so the stretch of a heavy atom's bond to one of its light atoms can be several times too low. The layer serves as the surface. Its atoms stay near their places in the lowest arrangement found in which all touch the slab, and none of the slab's moves by over about 1.8 Å. Each energy is taken against that layer alone. Whatever the equation names is added to the whole layer. Whether such a layer would form, or last at a process's temperature, isn't tested here. Each reactant and product is at its lowest found, in a cell of its own with the whole layer. But AlI3* was sought by landing the free molecule, so a lower form may lie behind a barrier. A path may pass through such a form, and the values still count from the given one.", "the_layer_alone_in_rev-vdW-DF2": {"copies_by_their_bonds": {"Ti to 1 Al": 11, "Ti to 4 Al and 1 Ti": 6, "Ti to 5 Al": 6, "Ti to 2 Al": 2}, "contacts_of_bonding_length_between_copies": {"Ti–Ti": 77}, "it_rebuilds_the_face": "It moves atoms of the slab by up to about 1.1 Å."}, "search": "The learned potential PET-MAD began 18 scans and 40 guesses with the bonds half made, and refined the lowest. DFT tried 3 of its lowest paths, and a lower one may exist. Moves between sites are taken to be faster than the step.", "known_errors": ["Against 15 barriers of small molecules on Ru, Rh, Ir and NiAl, derived from measurements (three are those of functionals that match molecular beams, one of them RPBE), the mean absolute error was 0.41 eV (46% of the mean size) in rev-vdW-DF2, 0.50 (55%) in r²SCAN+rVV10, 0.35 (39%) in optB88-vdW and 0.16 (18%) in RPBE. On average rev-vdW-DF2 put the 7 from the gas 0.56 eV (77%) too low, the 5 splittings on the surface 0.29 eV (31%) too low and the 3 recombinations 0.28 eV (22%) too high. In rev-vdW-DF2, 29 differences between them of over 0.2 eV (0.87 on average) were 58% off, and 86% had the right sign. So rev-vdW-DF2 missed our pass mark (0.2 eV and 25%, with differences under 50% off and 85% right in sign). RPBE met it. Trends between faces are barely tested. No measured case had a halogen, a precursor or a large ligand, or was on Mo or a silicide.", "In all 26 whole reactions that were checked against tabulated enthalpies (of metal halides, carbonyls and RuO₄), all four methods put the way from the gaseous precursor to the film too far uphill, by a mean 1.6 to 1.9 eV a molecule (47% to 57% of the mean size). Their spread doesn't show this error, and how it's shared among the steps is unknown.", "That check is of clean faces. Among spectators only two values were checked, water's binding among O on Ru and CO's barrier to burning among O on Rh (with 0.44 of a layer, against the measured 0.5), and the mean absolute error was 0.18 eV (20% of the mean size) in rev-vdW-DF2, 0.33 (37%) in r²SCAN+rVV10, 0.18 (21%) in optB88-vdW and 0.27 (30%) in RPBE. These are too few for a pass.", "A lower arrangement may exist. A fragment that is no step's reactant has seldom had such a start.", "Of 161 random states and tops on covered faces, a search twice as long from another seed found one lower by over 0.1 eV for 29 (18%), by 1.12 eV at most, and only a higher one for 25. It found one for 1 of the 2 that had none.", "In 14 random cases with no spin in the narrower cells, VASP's r²SCAN+rVV10 gave the saddles' heights over their two ends within 0.008 eV of this program's on average (1.0% of their mean size), and 0.04 eV at worst."], "outcome": "The top is a saddle that was converged on DFT's forces, with a negative curvature along its mode. DFT relaxations from its two sides gave the structures before and after it. Those could stop at 0.05 eV/Å, so either may be a shelf and no true minimum. The saddle's mode hardly changes the reacting Al–I distance, so it's mainly another motion, such as a turn, a slide or an approach to the slab.", "top_above_the_reactants_eV": {"covered": {"rev-vdW-DF2": 0.03, "r²SCAN+rVV10": 0.07, "optB88-vdW": 0.03, "RPBE": 0.06, "range": "0.04 eV, of values near zero (0.04 eV without RPBE)"}}, "top_above_the_free_molecule_eV": {"covered": {"rev-vdW-DF2": -4.28, "r²SCAN+rVV10": -4.26, "optB88-vdW": -4.38, "RPBE": -2.93, "range": "1.45 eV, 37% of their mean size (0.12 eV without RPBE)", "signs": "agree"}, "clean": {"rev-vdW-DF2": -2.43, "r²SCAN+rVV10": -2.47, "optB88-vdW": -2.37, "RPBE": -1.35}}, "rise_of_the_top_from_the_clean_face_eV": {"rev-vdW-DF2": -1.85, "r²SCAN+rVV10": -1.79, "optB88-vdW": -2.01, "RPBE": -1.58, "range": "0.43 eV, 24% of their mean size (0.22 eV without RPBE)", "signs": "agree"}, "rates": {"about": "By transition-state theory, at kT/h over the highest in free energy of the top and the two sides, with no tunnelling, diffusion or count of equivalent paths. Where two fragments meet, a constant is per site, and is to be multiplied by both coverages. The adsorbate's atoms vibrate harmonically on a rigid slab, with imaginary modes and those under 50 cm⁻¹ raised to that, which understates the entropy of what is loosely bound. They leave out the layer's own vibrations and the entropy of its arrangements. The products apart have no energy here, so no rise to them is counted.", "°C": [200, 300, 400], "forward": {"rev-vdW-DF2_zero_point_change_to_the_top_eV": -0.01, "rev-vdW-DF2_prefactor_over_the_top_at_300_°C_per_s": "2.5e+12", "log10_rate_constant_per_s": {"rev-vdW-DF2": [12.1, 12.2, 12.2], "r²SCAN+rVV10": [11.8, 11.9, 12.0], "optB88-vdW": [12.2, 12.2, 12.3], "RPBE": [11.8, 11.9, 12.0], "range": [0.4, 0.3, 0.3], "range_without_RPBE": [0.4, 0.3, 0.3]}}, "from_the_gas": {"about": "Of an ideal gas that is trapped at every collision, and then either leaves or takes this step, on 15 sites a nm².", "collisions_per_site_and_s_at_10_Pa": [4000.0, 3600.0, 3400.0], "log10_chance_per_collision": {"rev-vdW-DF2": [0.0, 0.0, 0.0], "r²SCAN+rVV10": [0.0, 0.0, 0.0], "optB88-vdW": [0.0, 0.0, 0.0], "RPBE": [0.0, 0.0, 0.0], "range": [0.0, 0.0, 0.0], "range_without_RPBE": [0.0, 0.0, 0.0]}}}, "in_rev-vdW-DF2": {"apart": {"AlI3*": "I to 3 Ti (×3)"}, "along_the_path": {"before": {"eV_against_the_top_on_the_structures_mesh": -0.05, "parting_Al1–I2_Å": 3.07, "bonded": "I to 3 Ti (×3)"}, "top": {"eV_against_the_top_on_the_structures_mesh": 0.0, "parting_Al1–I2_Å": 3.18, "bonded": "I to 3 Ti (×2); I to 2 Ti"}, "after": {"eV_against_the_top_on_the_structures_mesh": -3.39, "parting_Al1–I2_Å": 3.6, "bonded": "Al to 7 Ti; I to 3 Ti (×3)"}}, "at_the_top": {"bonds_to_the_slab_Å": {"I2–Ti(l)": [2.9, 2.96, 2.96], "I3–Ti(l)": [2.82, 3.02], "I4–Ti(l)": [2.84, 3.0, 3.03]}, "own_bonds_Å": {"Al1–I2": 3.18, "Al1–I3": 3.02, "Al1–I4": 3.07}, "bader_charge_e": "not given, as its basins were doubtful", "work_function_eV": {"the_layer_alone": 3.64, "with_it": 3.52}, "wavenumbers_cm-1": "32i 37 40 44 51 61 89 90 96 101 114 153", "structure_Å": "Al1 0.00 0.00 6.10; I2 0.25 -2.69 4.42; I3 1.50 2.06 4.47; I4 -2.40 1.01 4.47; Ti(l) 1.79 -3.00 1.91; Ti(l) -0.85 -3.39 1.83; Ti(l) -0.68 -0.56 2.58; Ti(l) -0.76 2.71 2.58; Ti(l) 1.47 1.20 1.79; Ti(l) -3.36 1.06 1.80"}}, "notes": ["AlI3* is taken as it lands from the gas, with no full bond from its Al to the slab. A form with one may be much lower, and may be the one in which it lands on another face.", "Past the top further bonds part, to give Al* + 3 I*, so the path doesn't end at the equation's products.", "The two faces' tops are bound in unlike ways, so their difference includes a change of path."], "doubts": ["Some of these results are doubtful; see the notes after them."], "notes_on_the_results": {"doubts": ["AlI3* moves distant atoms of the slab or the layer by up to 0.85 Å, so its energy may include a change of the face itself.", "AlI3* had the program's warning on its electronic state: changed order, unconfirmed state.", "On PET-MAD 102 of 112 starts of AlI3* broke up, so it may split as it lands. Its state is only the lowest that stayed whole.", "The top moves distant atoms of the slab or the layer by up to 0.78 Å, so its energy may include a change of the face itself.", "The top had the program's warning on its electronic state: changed order, unconfirmed state.", "The layer alone had the program's warning on its electronic state: changed order."]}, "run_times": ["a search for a fragment's layers with the learned potential PET-MAD (114 atoms): 2,484 s on 16 vCPUs (AMD EPYC).", "anneals by molecular dynamics, and relaxations with a learned potential, and not DFT (109 atoms): 107 s on one shared H100.", "relaxations with a learned potential, and not DFT (109 atoms): 1 s on one shared H100.", "rev-vdW-DF2 relaxation of a slab in our DFT code, 3 runs (109 atoms): 287 to 333 s each on 16 vCPUs (AMD EPYC, Intel Xeon).", "rev-vdW-DF2 single point on a slab in our DFT code, with a search for lower electronic states, 4 runs (109 to 113 atoms): 36 to 787 s each on 16 vCPUs (AMD EPYC, Intel Xeon).", "a search for a fragment's poses with the learned potential PET-MAD (113 atoms): 1,528 s on 16 vCPUs (Intel Xeon).", "a search for a step's saddles with the learned potential PET-MAD, 2 runs (113 atoms): 2,703 to 3,220 s each on 16 vCPUs (AMD EPYC, Intel Xeon).", "rev-vdW-DF2 search for a saddle and its ends in our DFT code, with the learned potential PET-MAD choosing the steps (113 atoms): 2,605 s on 16 vCPUs (Intel Xeon).", "r²SCAN+rVV10 single point on a slab in our DFT code, with a search for lower electronic states, 2 runs (109 to 113 atoms): 181 to 441 s each on 16 vCPUs (AMD EPYC, Intel Xeon).", "optB88-vdW single point on a slab in our DFT code, with a search for lower electronic states, 2 runs (109 to 113 atoms): 60 to 63 s each on 16 vCPUs (AMD EPYC).", "RPBE single point on a slab in our DFT code, with a search for lower electronic states, 2 runs (109 to 113 atoms): 64 to 184 s each on 16 vCPUs (AMD EPYC, Intel Xeon).", "r²SCAN+rVV10 single point on a slab in our DFT code, with a search for lower electronic states, 2 runs (109 to 113 atoms): 2,015 to 2,738 s each on 32 vCPUs (AMD EPYC).", "rev-vdW-DF2 force constants of an adsorbate by finite differences in our DFT code (113 atoms): 1,057 s on 16 vCPUs (Intel Xeon)."]}